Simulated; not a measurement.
{"formula": "Ba4CaCl10", "space_group": "R-3m", "property": "band gap", "method": {"name": "HSE06, without phonons or spin–orbit coupling, but for the values that name the coupling", "program": "dft"}, "notes": ["HSE06's band edges were sought on its k-mesh, at points where the ground state's bands lie at or near their edges, and where its own levels pointed to a narrower gap. So a place that symmetry doesn't fix is usually taken from those bands, and is only rough.", "Coordinates of k are in the reciprocal axes of the conventional cell."], "structure": {"cell": {"a": 5.091, "c": 61.627}, "sites": [["Ba", "6c", 0, 0, 0.2013], ["Ba", "6c", 0, 0, 0.396], ["Ca", "3a", 0, 0, 0], ["Cl", "6c", 0, 0, 0.045], ["Cl", "6c", 0, 0, 0.1498], ["Cl", "6c", 0, 0, 0.2529], ["Cl", "6c", 0, 0, 0.3456], ["Cl", "6c", 0, 0, 0.4477]], "relaxed_in": "r²SCAN+rVV10", "starting_structure": "a calculated one, made by putting other elements into a structure from the Materials Project or the Crystallography Open Database and relaxing it with the learned potential PET-OMat"}, "values": {"band_gap_eV": 6.45, "gap_type": "indirect, but nearly direct", "valence_top_at": "near k = (0.31, 0.35, 0.33)", "conduction_bottom_at": "zone-boundary point k = (0, 0.5, 1)", "least_direct_gap_eV": 6.46, "least_direct_gap_at": "zone-boundary point k = (0, 0.5, 1)", "band_gap_with_spin_orbit_eV": 6.45}, "ground_state": {"method": "r²SCAN+rVV10", "program": "dft", "energy_above_hull_meV_per_atom": 33, "band_gap_eV": 5.52, "magnetic_order": "none"}, "notes_on_the_results": {"notes": ["Spin–orbit coupling doesn't change the gap in r²SCAN on this structure, and so is taken not to change HSE06's."], "on_the_method": {"known_error": "In our tests on 19 halides to which it gave over 6 eV, HSE06 was 2 eV narrower than the measured gap on average."}}, "run_times": {"this_property": ["HSE06 single point with band energies (15 atoms, 16 k-points, bands at 3 k-points): 20 s on 16 vCPUs (Intel Xeon).", "r²SCAN single point, 2 runs (15 atoms): 7 s (25 k-points) and 20 s (121 k-points) on 4 vCPUs (Intel Xeon).", "r²SCAN single point with band energies, 3 runs (15 atoms, 25 k-points): from 13 s (bands at 15 k-points) to 20 s (bands at 22 k-points) on 4 vCPUs (Intel Xeon), summing to 52 s.", "r²SCAN+SOC single point with band energies (15 atoms, 25 k-points, with a search for the band edges over many further k-points): 13 s on 16 vCPUs (Intel Xeon).", "Together these used 14 vCPU-minutes.", "Of these, the runs added for a study of the band edges with spin–orbit coupling (methods run: r²SCAN, r²SCAN+SOC) used 8.7 vCPU-minutes.", "A calculation may also rest on runs that weren't added for it."]}}